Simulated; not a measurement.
{"formula": "Ba2MnMoO6", "space_group": "R-3m", "property": "orbital make-up of the electronic states", "method": {"name": "r²SCAN+U (U = 1.7 eV on Mn and 2.7 eV on Mo), with Löwdin's projections of the states", "program": "our DFT code", "known_error": "In our tests on eleven compounds of Cr to Ni, VASP's U, which acts on other orbitals than our DFT code's, gave the d states 1 to 9 points more of the valence edge, in one made the lowest empty state another band's, and moved the d states' centre up by up to 0.4 eV and the anion's p down by up to 0.6 in the five where those were compared, while another choice of orbitals often changes a share by 10 to 60% of itself."}, "notes": ["Our DFT code projects the states on free atoms' orbitals, made orthogonal by Löwdin's method, and our own script averages over energy, so counts and shares are approximate.", "A shell's centre is the mean energy of the middle 80% of its filled states, over all its element's atoms, and its marks are the means around their 10% and 90% points. Its count includes its share of the bonds, so a formally empty shell has one too.", "What a shell has below the lowest energy that is counted, as in the 2s bands of N, O and F, is left out, so its count can be short.", "Energies are from the valence-band top, and states are counted down to −12 eV, or −17 for Ba 5p. A shell may have gaps between its marks, so its centre is a mean and needn't be a level. Weight in a distant band can pull a mark far out, and the centre too.", "The U lowers the filled states of the shell that it acts on and raises the empty ones, so these figures depend on its size.", "The shares of the highest filled and the lowest empty state are means over any states that are degenerate with them. Those within 0.3 eV can differ, since a flatter band nearby can outweigh that state.", "The rest of the states lies in shells that aren't named, such as most elements' outer s, or in no orbital, as between the atoms. Most metals' empty p shells aren't projected on, so their neighbours' counts and shares take in part of that weight.", "The empty d shell of Ba is projected on for the shares, and not for the counts.", "The d shell of Ba is wide enough to take in part of the neighbours' states, so its weight in the filled states can be too high.", "These states are calculated without spin–orbit coupling, which would split Ba 5p.", "The remaining notes are on the crystal's structure and ground state.", "In our tests on oxides of divalent Mn or Ni, the gap in r²SCAN with a U was mostly too narrow, by up to 1.8 eV.", "r²SCAN+U can choose the wrong magnetic order, or give one to a crystal that really has none."], "caution": "The crystal's structure or ground state is in some doubt; see the notes after the results.", "values": {"filled_shells": {"Ba 5p": {"electrons_per_atom": 5.9, "centre_eV": -12.19, "lower_mark_eV": -12.4, "upper_mark_eV": -11.4}, "Mn 3d": {"electrons_per_atom": 5.2, "centre_eV": -2.75, "lower_mark_eV": -5.2, "upper_mark_eV": -0.4}, "Mo 4d": {"electrons_per_atom": 3.3, "centre_eV": -5.53, "lower_mark_eV": -6.5, "upper_mark_eV": -3.9}, "O 2p": {"electrons_per_atom": 5.0, "centre_eV": -3.49, "lower_mark_eV": -5.8, "upper_mark_eV": -1.8}}, "shares_within_0.3_eV_of_the_valence_band_top_percent": {"Mn 3d": 47, "O 2p": 45, "Mo 4d": 3, "Ba 5d": 2, "the rest": 4}, "shares_within_0.3_eV_of_the_conduction_band_bottom_percent": {"Mo 4d": 57, "O 2p": 24, "Ba 5d": 8, "Mn 3d": 5, "the rest": 5}, "shares_of_the_highest_filled_state_percent": {"Mn 3d": 48, "O 2p": 47, "Ba 5d": 2, "the rest": 3}, "shares_of_the_lowest_empty_state_percent": {"Mo 4d": 56, "O 2p": 23, "Ba 5d": 8, "Mn 3d": 8, "the rest": 6}}, "structure": {"cell": {"a": 5.856, "c": 28.857}, "sites": [["Ba", "6c", 0, 0, 0.1288], ["Ba", "6c", 0, 0, 0.2809], ["Mn", "6c", 0, 0, 0.4036], ["Mo", "3a", 0, 0, 0], ["Mo", "3b", 0, 0, 0.5], ["O", "18h", 0.154, 0.846, 0.0385], ["O", "18h", 0.1537, 0.8463, 0.4606]], "relaxed_in": "r²SCAN+U (U = 1.7 eV on Mn and 2.7 eV on Mo)", "starting_structure": "a calculated one from the Alexandria database"}, "ground_state": {"method": "r²SCAN+U", "program": "our DFT code", "energy_above_hull_meV_per_atom": 52, "magnetic_order": "antiferromagnetic"}, "notes_on_the_results": {"notes": ["The highest energy at which Ba 5p holds most of the states is −11.84 eV, and the next band begins 4.85 eV above that.", "The remaining notes are on the crystal's structure and ground state.", "The crystal lies 52 meV per atom above another structure of this formula, a measured one (COD 7222334) in space group Fm-3m.", "In rougher runs, whose k-points may differ, another magnetic order lies only 1.6 meV per Mn above the one that is given, and has a gap in r²SCAN+U that is about 0.4 eV wider."]}, "run_times": {"this_property": ["Our DFT code, r²SCAN+U single point with density of states, 2 runs (40 atoms, 45 k-points, 360-point k-mesh for the density of states, spin-polarised): 4.7 to 5.3 min each on 16 vCPUs (AMD EPYC).", "Of these, the runs added for the analysis of the shells (methods run: r²SCAN+U) used 75 vCPU-minutes.", "Of these, the runs added for the analysis of the band edges (methods run: r²SCAN+U) used 85 vCPU-minutes.", "A calculation may also rest on runs that weren't added for it."]}}